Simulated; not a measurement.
{"formula": "Ca3Rh6Sn5", "space_group": "Pmmn", "property": "orbital make-up of the electronic states", "method": {"name": "r²SCAN, with Löwdin's projections of the states", "program": "our DFT code", "known_error": "In our tests on 61 crystals, our DFT code and VASP agreed within 0.05 eV on a centre and 1 point on a share nine times in ten, but another choice of orbitals often changes a share by 10 to 60% of itself, and typically moves a centre by 0.1 eV, or by 0.3 for an early metal's d and 0.7 for a metal's p."}, "notes": ["Our DFT code projects the states on free atoms' orbitals, made orthogonal by Löwdin's method, and our own script averages over energy, so counts and shares are approximate.", "A shell's centre is the mean energy of the middle 80% of its filled states, over all its element's atoms, and its marks are the means around their 10% and 90% points. Its count includes its share of the bonds, so a formally empty shell has one too.", "Energies are from the Fermi level, and states are counted down to −12 eV, or −17 for Sn 5s and Sn 5p. A shell may have gaps between its marks, so its centre is a mean and needn't be a level. Weight in a distant band can pull a mark far out, and the centre too.", "Densities of states are of both spins, and are converged to about 5%, except beside narrow peaks and in dips. Those at the Fermi level are averaged over about 0.1 eV, so beside a steep edge they take in its tail.", "The rest of the states lies in shells that aren't named, such as most elements' outer s, or in no orbital, as between the atoms. Most metals' empty p shells aren't projected on, so their neighbours' counts and shares take in part of that weight.", "The empty d shell of Ca is projected on for the shares, and not for the counts.", "The d shell of Ca is wide enough to take in part of the neighbours' states, so its weight at the Fermi level can be too high.", "These states are calculated without spin–orbit coupling, which would split Sn 5p."], "structure": {"origin_choice": 2, "cell": {"a": 4.315, "b": 13.53, "c": 9.917}, "sites": [["Ca", "2a", 0.25, 0.25, 0.2312], ["Ca", "4e", 0.25, 0.5806, 0.255], ["Rh", "2b", 0.25, 0.75, -0.0045], ["Rh", "2b", 0.25, 0.75, 0.5199], ["Rh", "4e", 0.25, 0.0831, 0.9976], ["Rh", "4e", 0.25, 0.5482, 0.594], ["Sn", "2a", 0.25, 0.25, 0.8596], ["Sn", "4e", 0.25, 0.132, 0.5061], ["Sn", "4e", 0.25, 0.5822, 0.8536]], "relaxed_in": "r²SCAN", "starting_structure": "a calculated one from the Alexandria database"}, "values": {"filled_shells": {"Rh 4d": {"electrons_per_atom": 8.6, "centre_eV": -2.31, "lower_mark_eV": -4.0, "upper_mark_eV": -1.0}, "Sn 5s": {"electrons_per_atom": 1.5, "centre_eV": -7.79, "lower_mark_eV": -9.0, "upper_mark_eV": -3.3}, "Sn 5p": {"electrons_per_atom": 2.8, "centre_eV": -3.03, "lower_mark_eV": -4.7, "upper_mark_eV": -0.7}}, "states_at_the_fermi_level_per_eV_per_atom": 0.34, "mean_states_per_eV_per_atom_in_ranges_from_the_fermi_level": {"−1.5 to 0 eV": 0.8, "−0.3 to 0 eV": 0.45, "0 to 0.3 eV": 0.34, "0 to 1.5 eV": 0.5}, "shares_at_the_fermi_level_percent": {"Rh 4d": 42, "Sn 5p": 35, "Ca 3d": 13, "Sn 5s": 3, "the rest": 7}, "states_at_the_fermi_level_per_eV_per_atom_of_its_element": {"Ca 3d": 0.2, "Rh 4d": 0.33, "Sn 5s": 0.026, "Sn 5p": 0.33}}, "ground_state": {"method": "r²SCAN", "program": "our DFT code", "energy_above_hull_meV_per_atom": 13, "magnetic_order": "none"}, "notes_on_the_results": {"notes": ["Within 1.5 eV of the Fermi level the density of states, per eV and atom and averaged over about 0.1 eV, is highest (1.71) at the lower end of that range. Within 1.5 eV of the Fermi level it is lowest (0.32) at +0.10 eV."]}, "run_times": {"this_property": ["Our DFT code, r²SCAN single point with density of states, 2 runs (28 atoms, 96 k-points, 525-point k-mesh for the density of states): 80 to 99 s each on 16 vCPUs (AMD EPYC).", "Of these, the runs added for the analysis of the shells (methods run: r²SCAN) used 26 vCPU-minutes.", "Of these, the runs added for the analysis of the Fermi level (methods run: r²SCAN) used 21 vCPU-minutes.", "A calculation may also rest on runs that weren't added for it."]}}